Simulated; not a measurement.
{"formula": "Ag4ZrF10", "space_group": "I4/m", "property": "relaxed structure and formation energy", "method": {"name": "r²SCAN", "program": "dft", "known_error": "On oxides and halides in our tests, it missed measured formation enthalpies by 0.07 eV per atom and volumes by 1% on average. Its competing phases and elements may have used one too. Put on one zero, their energies agreed within 0.13 meV per atom in nine of ten, but about one magnetic run in fifty ended in another state."}, "notes": ["A learned potential took the relaxation's first steps, and DFT finished it. No distortion of lower symmetry was looked for, except any that an order of spins or orbitals brings, so the crystal may be unstable against one.", "The hull is built from a list of measured and predicted phases of these elements, in the same method. Most of those were relaxed by a learned potential and then loosely by DFT, which in a few left the potential's cell as it was.", "In our tests the cohesive energies of 22 transition metals missed by 0.4 eV per atom on average, and a compound carries its elements' errors in proportion.", "The states at the Fermi level are averaged over about 0.1 eV.", "A label such as F1 counts that element's sites, in the structure's order.", "The formation energy is relative to fcc Ag, ω-Zr (lower in r²SCAN than its usual form) and F₂ molecules.", "Our list of phases has no other structure of this formula, so none was compared.", "Without a U, r²SCAN can turn an insulating oxide or halide with moments into a metal.", "r²SCAN can give a metal moments that are too large, or that the real one lacks, and can choose the wrong order."], "caution": "Some of these results are doubtful; see the notes after them.", "values": {"formation_energy_eV_per_atom": -2.167, "energy_above_hull_meV_per_atom": 42, "cohesive_energy_eV_per_atom": 3.9, "band_gap_eV": 0.0, "states_at_fermi_level_per_eV_per_atom": 0.38, "unenhanced_sommerfeld_coefficient_mJ_per_K2_per_mol_of_atoms": 0.9, "density_g_per_cm3": 5.88, "volume_Å3_per_atom": 13.41, "magnetic_order": "ferromagnetic", "kind_of_order_is_decided_in_this_method": false, "net_moment_μB_per_formula_unit": 2.0, "dimensions_of_bonding": 3, "is_polar": false, "nearest_neighbours_Å": {"Zr–F": 2.13, "Ag–F": 2.29}, "neighbours": {"Ag": "8 F at 2.29 to 2.58 Å [distorted AgF₈ cube]", "Zr": "8 F at 2.13 Å [ZrF₈ cube]", "F1": "4 Ag at 2.30 Å", "F2": "1 Zr at 2.13 Å and 3 Ag (1 at 2.29, 1 at 2.55 and 1 at 2.58 Å)"}, "shortest_distances_of_other_pairs_Å": {"Ag–Ag": 3.72, "Ag–Zr": 3.84}, "lowest_mixture_of_other_formulas": [{"formula": "Ag2ZrF6", "space_group": "C2/c", "share_of_atoms": 0.6, "formation_energy_eV_per_atom": -2.796, "structure_is_by_analogy": true}, {"formula": "AgF2", "space_group": "Pbca", "share_of_atoms": 0.4, "formation_energy_eV_per_atom": -1.328, "structure_is_from": "the Materials Project"}], "energy_above_that_mixture_meV_per_atom": 42}, "structure": {"cell": {"a": 8.623, "c": 5.409}, "sites": [["Ag", "8h", 0.1966, 0.4113, 0], ["Zr", "2a", 0, 0, 0], ["F", "4d", 0, 0.5, 0.25], ["F", "16i", 0.1148, 0.1657, 0.2286]], "relaxed_in": "r²SCAN", "before_relaxation": {"source": "a calculated one from the Alexandria database", "space_group": "I4/m", "cell": {"a": 8.79, "c": 5.519}, "sites": [["Ag", "8h", 0.1967, 0.4116, 0], ["Zr", "2a", 0, 0, 0], ["F", "4d", 0, 0.5, 0.25], ["F", "16i", 0.1167, 0.163, 0.2274]]}}, "notes_on_the_results": {"notes": ["Through its 8 F, Ag shares edges with 9 Ag and 3 Zr. Through its 8 F, Zr shares edges with 12 Ag.", "The magnetic order is undecided, since the lowest states are too close to rank with confidence.", "Its Fermi level lies about 0.2 eV below a gap of about 2.7 eV, with 2 holes between them for every 15 atoms."]}, "run_times": {"relaxation_and_ground_state": ["The learned potential PET-MAD, first guess at the structure, which DFT may not use (15 atoms): 12 s on 4 vCPUs (AMD EPYC).", "r²SCAN single point, 4 runs (15 atoms): from 9 s (96 k-points, light settings) to 14 s (96 k-points, spin-polarised, light settings) on 4 vCPUs (AMD EPYC), summing to 46 s.", "r²SCAN single point, 13 runs (spin-polarised): from 8 s (30 atoms, 48 k-points, light settings) to 80 s (60 atoms, 160 k-points) on 16 vCPUs (AMD EPYC), summing to 4.8 min.", "r²SCAN relaxation (15 atoms, 180 k-points, spin-polarised, 6 steps): 20 s on 16 vCPUs (AMD EPYC).", "r²SCAN single point with band energies, 2 runs (15 atoms, 640 k-points, spin-polarised): 23 s (bands at 191 k-points) and 30 s (bands at 18 k-points) on 16 vCPUs (AMD EPYC).", "Together these used 1.7 vCPU-hours."]}}